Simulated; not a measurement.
{"formula": "VNi14Zn", "space_group": "P4/mmm", "property": "Bader charges", "method": {"name": "r²SCAN, with Bader's analysis of the density", "program": "our DFT code", "known_error": "In our tests on over 100 crystals, our DFT code's and VASP's mean charges of an element differed by 0.01 e in the median, and by about 0.3 e at most, in perchlorates, where our DFT code's match a calculation with all the electrons."}, "notes": ["Sites are numbered by element in the order of the structure's list, and are given only where an element's atoms differ by 0.05 e or more.", "A Bader charge is not an oxidation state: in a salt it's usually smaller, and in an alloy it also counts how the atoms share the space.", "Our own script averages the atoms' charges, and gives any maximum of the density on a bond between two like atoms of a non-metal or metalloid to those atoms.", "Electrons between the atoms, as in an electride, count as an atom's unless the density has a maximum there.", "The remaining notes are on the crystal's structure and ground state.", "r²SCAN can give a metal moments that are too large, or that the real one lacks, and can choose the wrong order."], "structure": {"cell": {"a": 4.958, "c": 6.99}, "sites": [["V", "1a", 0, 0, 0], ["Ni", "1b", 0, 0, 0.5], ["Ni", "1d", 0.5, 0.5, 0.5], ["Ni", "2e", 0, 0.5, 0.5], ["Ni", "2f", 0, 0.5, 0], ["Ni", "8r", 0.2483, 0.2483, 0.253], ["Zn", "1c", 0.5, 0.5, 0]], "relaxed_in": "r²SCAN", "starting_structure": "a calculated one from the Alexandria database"}, "values": {"mean_charges_e": {"V": 1.13, "Ni": -0.11, "Zn": 0.36}, "charges_of_unlike_sites_e": {"Ni1": 0.08, "Ni2": -0.03, "Ni3": -0.01, "Ni4": -0.23, "Ni5": -0.13}, "mean_basin_volumes_Å3": {"V": 9.1, "Ni": 10.9, "Zn": 10.2}}, "ground_state": {"method": "r²SCAN", "program": "our DFT code", "energy_above_hull_meV_per_atom": 37, "magnetic_order": "ferrimagnetic"}, "run_times": {"this_property": ["Our DFT code, r²SCAN single point with Bader charges (16 atoms, 1,200 k-points, spin-polarised): 1.9 min on 16 vCPUs (AMD EPYC)."]}}